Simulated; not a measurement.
{"formula": "Rb2HgPu3O12", "space_group": "P-1", "property": "magnetic ordering temperature, exchange couplings and magnons", "method": {"name": "r²SCAN+U (U = 1 eV on Pu) fit to collinear orders' energies, with a classical Monte Carlo", "program": "The DFT code and UppASD 6.0.2", "known_error": "Our tests had too few crystals with such spins to give its error."}, "notes": ["These values belong to the calculated collinear order, which may well not be the real one, and another order would have others.", "The couplings are from the energies of collinear orders, with the relaxed crystal held. 26 runs were made, in cells of up to 36 atoms. The k-meshes have 18 to 36 points.", "The Curie–Weiss temperature is much rougher than an ordering temperature, and can have the wrong sign where couplings compete.", "With a U the couplings and magnons may still be too strong. Classical spins order too low, which can hide that in the temperature.", "An element's sites are numbered as they come in the structure.", "The remaining notes are on the crystal's structure and ground state.", "With spin–orbit coupling a gap in r²SCAN+U is usually too narrow, so it needn't be nearer the real one than the gap without.", "r²SCAN+U can choose the wrong magnetic order, or give one to a crystal that really has none.", "With a U, an order of the f orbitals can distort a crystal far more than it really does."], "caution": "The crystal's structure or ground state is in some doubt; see the notes after the results.", "values": {"curie_temperature_K": null}, "structure": {"cell": {"a": 7.306, "b": 7.495, "c": 7.505, "alpha": 62.65, "beta": 64.3, "gamma": 64.97}, "sites": [["Rb", "2i", 0.4064, 0.3789, 0.3467], ["Hg", "1a", 0, 0, 0], ["Pu", "1b", 0, 0, 0.5], ["Pu", "1c", 0, 0.5, 0], ["Pu", "1d", 0.5, 0, 0], ["O", "2i", 0.0123, 0.5779, 0.1866], ["O", "2i", 0.0844, 0.1692, 0.532], ["O", "2i", 0.118, 0.7335, 0.7642], ["O", "2i", 0.3124, 0.9719, 0.8806], ["O", "2i", 0.3242, 0.889, 0.2882], ["O", "2i", 0.3307, 0.2922, 0.9862]], "relaxed_in": "r²SCAN+U (U = 1 eV on Pu)", "starting_structure": "a calculated one from the Alexandria database"}, "ground_state": {"method": "r²SCAN+U", "program": "dft", "energy_above_hull_meV_per_atom": 70, "magnetic_order": "ferrimagnetic", "kind_of_order_is_decided_in_this_method": false}, "notes_on_the_results": {"notes": ["Because of the f moments of Pu, none of the figures below is given as a value.", "They are fitted to E = −Σ J e·e over pairs of unit vectors, so a positive J favours parallel spins. There are 16 couplings, out to 7.5 Å, which take in those of longer bonds. Of the couplings, 12 are too small to tell from none, and taken as none. The fit has no separate term for 2 bonds within that reach, the shortest at 7.50 Å, so their couplings are either missing or taken in by others. The fit misses the energies by 0.11 meV per spin, where those energies span 13 meV per spin. With only 7 of the couplings it misses by 0.17, so the others may be standing in for something else, and the results are rough. The spins are Pu1 2.0, Pu3 1.0 and Pu2 1.0 μB, by the orders' net moments. Spin–orbit coupling is left out, and the functional describes the f moments of Pu badly, so what follows may be far from the truth.", "The chief couplings in meV, each with the first atom's number of such neighbours and how their spins lie: Pu1–Pu2 +7.03 (2 at 3.90 Å, parallel); Pu1–Pu3 −0.41 (2 at 3.94 Å, opposed); Pu3–Pu2 −2.29 (2 at 3.98 Å, opposed); Pu1–Pu1 +0.53 (2 at 7.31 Å, parallel).", "All of one atom's couplings add up to: Pu1 +15.9, Pu3 +5.39, Pu2 +18.6 meV. In such a sum each counts as positive where it favours this order. In the model, parallel spins lie 3.6 meV per spin above this order, with the structure held.", "In the model this order is stable against every small turn, so no spiral, canting or other order lies lower.", "In a classical Monte Carlo (UppASD) it orders at 24 K, against 60 K in mean field. The Curie–Weiss temperature is +31 K for these classical spins. In a ferrimagnet the Curie–Weiss temperature describes only the susceptibility far above the transition, and says little about the transition itself.", "Magnons, by UppASD's linear spin-wave theory without anisotropy: their band is 49 meV wide, and the stiffness D of ħω = Dq² is 64 meV Å², the geometric mean of three principal values that run from 15 to 240. That is an exchange stiffness A of 0.16 pJ/m.", "With the same couplings, quantum spins that all had one S would have mean-field and Curie–Weiss temperatures (S + 1)/S times as large as these classical ones. But the model's moments differ in size, and if the real spins do too, no such factor holds.", "The remaining notes are on the crystal's structure and ground state.", "The crystal's relaxation moved far from the starting structure.", "The crystal's relaxation began in space group R-3m with 18 atoms in the primitive cell, and didn't keep that symmetry.", "The ground state's moments on plutonium are the spins alone, without the orbital moments that spin–orbit coupling brings. The real moments on plutonium, and their order, may be quite different, or they may vanish.", "The magnetic order is undecided, since the lowest states are too close to rank with confidence.", "The gap depends on the order: in r²SCAN+U and on the same k-points, another state, with opposed spins and no net moment, has a gap that is 0.05 eV wider."]}, "run_times": {"this_property": ["r²SCAN+U single point, 26 runs (spin-polarised): from 26 s to 8.4 min (both of those: 36 atoms, 18 k-points) on 16 vCPUs, summing to 82 min.", "UppASD, classical Heisenberg Monte Carlo temperature scan with the model's ground state and spin waves (3 spins and 7 couplings per cell, supercells of some thousands of spins): 19 s on 16 vCPUs (AMD EPYC).", "Together these used 22 vCPU-hours."]}}